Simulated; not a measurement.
{"formula": "IrPSe", "space_group": "P2_1/c", "property": "refractive index and optical absorption", "method": {"name": "r²SCAN by independent particles, moved to HSE06's gap, without excitons, local fields, phonons or spin–orbit coupling", "program": "dft", "known_error": "In our tests on 54 crystals with direct gaps over 1.2 eV, it missed the refractive index measured below the gap by 3% on average, while Abbe numbers were about a quarter too high, and absorption near the edge was often only half the measured."}, "notes": ["If p, d or f levels of Ir form a band edge, spin–orbit coupling mixes them, which can shrink the spread between polarisations.", "The onsets share the error of HSE06's gap. In our tests on nine compounds of Pd, Pt or Ir without moments, none an oxide, fluoride or chloride, HSE06 missed the measured gap by 0.3 eV on average, either way.", "Coordinates of k are in the reciprocal axes of the conventional cell.", "The remaining notes are on the crystal's structure and ground state.", "The gap in r²SCAN is typically 20 to 30% too narrow, by our tests."], "caution": "The crystal's structure or ground state is in some doubt; see the notes after the results.", "values": {"refractive_index_at_long_wavelengths": 3.62, "electronic_permittivity": 13.1, "refractive_index_at_589_nm": 4.2, "refractive_index_at_589_nm_by_polarisation": {"at 33° from c": 4.09, "along b": 4.12, "at 20° from a": 4.38}, "birefringence_at_long_wavelengths": 0.09, "birefringence_at_589_nm": 0.288, "abbe_number": null, "onset_of_direct_absorption_at_1_per_μm_eV": 2.24, "onset_above_band_gap_eV": 0.43, "onset_of_direct_absorption_at_10_per_μm_eV": 2.46, "direct_absorption_at_589_nm_per_μm": 0, "efficiency_of_an_ideal_solar_cell_0.5_μm_thick_by_direct_absorption_percent": 13.5}, "structure": {"cell": {"a": 6.046, "b": 5.83, "c": 5.977, "beta": 102.89}, "sites": [["Ir", "4e", 0.2326, 0.0165, 0.2446], ["P", "4e", 0.1374, 0.1208, 0.8589], ["Se", "4e", 0.3442, 0.6187, 0.1601]], "relaxed_in": "r²SCAN", "starting_structure": "a calculated one from the Alexandria database"}, "ground_state": {"method": "r²SCAN", "program": "dft", "energy_above_hull_meV_per_atom": 27, "magnetic_order": "none"}, "notes_on_the_results": {"notes": ["Every transition is moved up by 0.51 eV, which makes the least direct gap 2.21 eV, as in HSE06. The band gap in HSE06 is 1.80 eV, and without phonons nothing is absorbed between the two.", "The transition across r²SCAN's least direct gap, at a point near k = (0.5, 0.02, −0.32), is allowed: its Kane energy 2|p|²/m is 1.50 eV, as a mean over polarisations.", "Some polarisation reaches 1 per μm at 2.21 eV, and at 2.37 eV all of them do, a spread of 0.16 eV. The first polarisation lies at 31° from a and the last at 28° from c, 73° apart.", "Up to 9 eV, the mean ε₂, smoothed by 0.1 eV, has a peak of 21 at 4.7 eV.", "The mean index rises by 0.6142 from 656 to 486 nm, for an Abbe number of 5.2, which doesn't count, since the crystal absorbs at or near those wavelengths.", "Sunlight (AM1.5G) offers 19.6 mA/cm² above the band gap of 1.80 eV, of which a film 500 nm thick on a mirror, with no reflection at its front, absorbs 9.9 by direct transitions. With only the radiative loss of a perfect absorber with that gap, a film's efficiency would be 13.5%. With so indirect a gap a real film also absorbs with a phonon's help, as silicon does, and could be far more efficient.", "The remaining notes are on the crystal's structure and ground state.", "The crystal lies 27 meV per atom above another structure of this formula, one from our own calculations in space group Pca2_1."]}, "run_times": {"this_property": ["HSE06 single point with band energies (12 atoms, 80 k-points, bands at 6 k-points): 42 s on 16 vCPUs (AMD EPYC).", "r²SCAN single point with independent-particle optics (12 atoms, 90 k-points, 138 bands, k·p interpolation between the k-points): 62 s on 4 vCPUs (AMD EPYC).", "r²SCAN single point with independent-particle optics (12 atoms, 90 k-points, 1 k-point for the optics, 39 empty bands): 23 s on 4 vCPUs (AMD EPYC).", "Together these used 17 vCPU-minutes."]}}